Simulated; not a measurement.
{"series": "infrared bands: on α-cristobalite SiO₂(101) with 4.9 single silanols per nm²: first HfL₄ binds at O–H and loses L as HL; then H₂O replaces the grafted group's L with OH, releasing HL (twice); and in this step H₂O replaces the grafted group's L with OH, releasing HL", "what_changes": "the ligand L", "about": "These values are gathered from the members' own records, and the series may have further members that aren't given here. A pair of members is compared in the methods that have both. The methods disagree on it if two put it in opposite orders, each by more than any stated margin, and it's otherwise too close to tell if one is within that margin. Signs are counted likewise. A percentage is null where the mean size is within the margin. Agreement between methods doesn't show that they're right.", "quantities": [{"quantity": "the harmonic wavenumber of the mean O–H stretch of OH on M, after the step, in cm⁻¹", "methods_and_checks": ["Plane-wave PAW DFT on slabs in VASP 6.6.1, with each method's force constants at its own minimum, for the atoms around the named group alone. In the quantity's name, M stands for an added group's central atom, A for one of the face's own atoms other than C, N, O or a chalcogen, and Hal for a halogen. A mean is over r²SCAN+rVV10's modes of that motion, by our code's assignment, whatever their phase or intensity, so neither it nor a highest mode need be where a member's band peaks. The other methods' modes are matched to those. Anharmonicity, which these values lack, lowers a stretch of H by about 4%, or more if it's hydrogen-bonded. Against 27 measured bands of groups on oxides and nitrides, mostly as powders or films, r²SCAN+rVV10's wavenumbers (with anharmonicity for stretches of H, and otherwise harmonic) are a median 1.5% off, or 27 cm⁻¹, with 11 too high. 25 are within 6%, and the worst is 9% off. Of 24 differences of 20 cm⁻¹ or more between like bands, 19 have the right sign, and their median error is 60%. 2 more measured bands couldn't be matched with a calculated one. 1 hadn't finished, and couldn't turn the verdict. That missed our marks, which were a median of 2.5%, nine in ten within 6%, four signs in five, and differences to 50%."], "members": [{"member": "Cl", "note": "Here it's the mean O–H stretch of OH on Hf.", "r²SCAN+rVV10": 3862.0, "rev-vdW-DF2": 3738.0, "PBEsol": 3763.0}, {"member": "NEtMe", "note": "Here it's the mean O–H stretch of OH on Hf.", "r²SCAN+rVV10": 3863.0, "rev-vdW-DF2": 3738.0, "PBEsol": 3761.0}], "agreement": {"margin": 10.0, "all methods": {"on_each_member's_sign": {"agree": 2, "disagree": 0}, "on_each_pair's_order": {"agree": 0, "disagree": 0, "too_close_to_tell": 1}}, "rev-vdW-DF2 against r²SCAN+rVV10": {"on_each_member's_sign": {"agree": 2, "disagree": 0}, "on_each_pair's_order": {"agree": 0, "disagree": 0, "too_close_to_tell": 1}, "mean_difference": -124.0, "mean_absolute_difference_as_percent_of_the_mean_size": 3.2, "mean_absolute_difference_in_changes_between_members_as_percent_of_their_mean_size": null}, "PBEsol against r²SCAN+rVV10": {"on_each_member's_sign": {"agree": 2, "disagree": 0}, "on_each_pair's_order": {"agree": 0, "disagree": 0, "too_close_to_tell": 1}, "mean_difference": -100.0, "mean_absolute_difference_as_percent_of_the_mean_size": 2.6, "mean_absolute_difference_in_changes_between_members_as_percent_of_their_mean_size": null}}}, {"quantity": "the harmonic wavenumber of the highest heavy-atom stretch of OH on M, after the step, in cm⁻¹", "methods_and_checks": ["Plane-wave PAW DFT on slabs in VASP 6.6.1, with each method's force constants at its own minimum, for the atoms around the named group alone. In the quantity's name, M stands for an added group's central atom, A for one of the face's own atoms other than C, N, O or a chalcogen, and Hal for a halogen. A mean is over r²SCAN+rVV10's modes of that motion, by our code's assignment, whatever their phase or intensity, so neither it nor a highest mode need be where a member's band peaks. The other methods' modes are matched to those. Anharmonicity, which these values lack, lowers a stretch of H by about 4%, or more if it's hydrogen-bonded. Against 27 measured bands of groups on oxides and nitrides, mostly as powders or films, r²SCAN+rVV10's wavenumbers (with anharmonicity for stretches of H, and otherwise harmonic) are a median 1.5% off, or 27 cm⁻¹, with 11 too high. 25 are within 6%, and the worst is 9% off. Of 24 differences of 20 cm⁻¹ or more between like bands, 19 have the right sign, and their median error is 60%. 2 more measured bands couldn't be matched with a calculated one. 1 hadn't finished, and couldn't turn the verdict. That missed our marks, which were a median of 2.5%, nine in ten within 6%, four signs in five, and differences to 50%."], "members": [{"member": "Cl", "note": "Here it's the highest heavy-atom stretch of OH on Hf.", "r²SCAN+rVV10": 698.0, "rev-vdW-DF2": 681.0, "PBEsol": 694.0}, {"member": "NEtMe", "note": "Here it's the highest heavy-atom stretch of OH on Hf.", "r²SCAN+rVV10": 698.0, "rev-vdW-DF2": 681.0, "PBEsol": 693.0}], "agreement": {"margin": 10.0, "all methods": {"on_each_member's_sign": {"agree": 2, "disagree": 0}, "on_each_pair's_order": {"agree": 0, "disagree": 0, "too_close_to_tell": 1}}, "rev-vdW-DF2 against r²SCAN+rVV10": {"on_each_member's_sign": {"agree": 2, "disagree": 0}, "on_each_pair's_order": {"agree": 0, "disagree": 0, "too_close_to_tell": 1}, "mean_difference": -17.0, "mean_absolute_difference_as_percent_of_the_mean_size": 2.4, "mean_absolute_difference_in_changes_between_members_as_percent_of_their_mean_size": null}, "PBEsol against r²SCAN+rVV10": {"on_each_member's_sign": {"agree": 2, "disagree": 0}, "on_each_pair's_order": {"agree": 0, "disagree": 0, "too_close_to_tell": 1}, "mean_difference": -4.5, "mean_absolute_difference_as_percent_of_the_mean_size": 0.6, "mean_absolute_difference_in_changes_between_members_as_percent_of_their_mean_size": null}}}]}